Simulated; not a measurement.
{"formula": "Ag2MnAsS4", "space_group": "I-4", "property": "magnetic ground state among collinear orders", "method": {"name": "r²SCAN", "program": "dft", "known_error": "On metals of V to Ni other than oxides and halides in our tests, it told rightly whether a magnet has a net moment or is an antiferromagnet in 82 of 96, made strong magnets' net moments 14% too large on average, and gave moments to 13 of 22 that have no magnetic order. Its competing phases and elements may have used any of our builds. Put on one zero, their energies agreed within 0.13 meV per atom in nine of ten, but about one magnetic run in fifty ended in another state."}, "notes": ["The moments are spins alone, and a site's is that within a sphere whose radius is about 0.4 of its atom's shortest bond.", "In our tests r²SCAN made most magnetic metals' net moments too large, a few by over half. A weak moment can be several times too large, and even a large one may not be real."], "caution": "Some of these results are doubtful; see the notes after them.", "values": {"magnetic_order": "ferromagnetic", "kind_of_order_is_decided_in_this_method": true, "net_moment_μB_per_formula_unit": 4.0, "magnetisation_T": 0.26, "site_moments_μB": {"Mn": 3.98, "As": -0.05, "S": -0.08}, "list_of_orders": [{"order": "parallel spins", "energy_meV_per_magnetic_atom": 0}, {"order": "spins opposed in 1/4 of the Mn–Mn pairs at 5.77 Å and 1/4 at 6.79 Å", "energy_meV_per_magnetic_atom": 34}, {"order": "spins opposed in half of the Mn–Mn pairs at 5.77 Å and half at 6.79 Å", "energy_meV_per_magnetic_atom": 65}, {"order": "spins opposed in none of the Mn–Mn pairs at 5.77 Å and all at 6.79 Å", "energy_meV_per_magnetic_atom": 150}, {"order": "spins opposed in all of the Mn–Mn pairs at 5.77 Å and half at 6.79 Å", "energy_meV_per_magnetic_atom": 152}]}, "structure": {"cell": {"a": 5.769, "c": 10.862}, "sites": [["Ag", "2a", 0, 0, 0], ["Ag", "2c", 0, 0.5, 0.25], ["Mn", "2b", 0, 0, 0.5], ["As", "2d", 0, 0.5, 0.75], ["S", "8g", 0.2209, 0.2527, 0.625]], "relaxed_in": "r²SCAN", "starting_structure": "a calculated one from the Alexandria database"}, "ground_state": {"method": "r²SCAN", "program": "dft", "energy_above_hull_meV_per_atom": 89}, "notes_on_the_results": {"notes": ["By their coarse meshes of k-points, the list's energies can be several meV off.", "This is the lowest state found from five collinear starts. The list's distances and energies, per Mn, are from rougher runs with fewer k-points, on the structure relaxed from parallel spins. With the two compared states relaxed and with the full k-points, the best other state of short period (spins opposed in half of the pairs at 5.77 Å and half at 6.79 Å) lies 29 meV per Mn higher. An order that turns over less often, as with two layers up and two down, or unevenly, as with one spin in four, lies closer to parallel spins, at +16.5 meV per Mn with the full k-points, but isn't counted as the best other state.", "The best other state, which lay at +65 meV per Mn in the rougher runs, has relaxed into a structure that differs from the ground state's by a strain of up to 3.7% and shifts of up to 0.15 Å. A start with parallel spins that is relaxed from there reaches no clearly lower form.", "The Mn ions lie on a symmetry axis and, by a rough count from the net moment, may have their d level partly filled, and no run started from a Jahn–Teller distortion that alternates from ion to ion. So r²SCAN could have missed a gap that needs such a distortion, or an order of the orbitals or charges.", "It is a half-metal, with its gap in the minority spin.", "The ground state's bands, in r²SCAN, touch or overlap only slightly, and that functional can close a real gap."]}}